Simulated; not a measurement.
{"formula": "MgZnO2", "space_group": "P3m1", "property": "spontaneous polarisation and its reversal", "method": {"name": "r²SCAN, by the Berry phase along a path from a relaxed non-polar structure, at 0 K", "program": "The DFT code, with our own scripts for that structure, the path, the branch and the barrier", "known_error": "In our tests on 22 ferroelectric phases, the polarisation at 0 K was typically 28% from the one measured at finite temperature and usually too high, by half or more in all five with barriers under 5 meV per atom. At worst it was 6.6 times the measured one in SrBi₂Ta₂O₉ and 3.5 times in Sn₂P₂S₆, or 1.9 and 2.3 times other published values, which we took up only after seeing those misses. No measurement tests the barrier or the field."}, "notes": ["The polarisation is the change from the reference, a non-polar structure halfway to the reversed crystal, on the one branch that the Berry phase follows over 6 points of a path from there to the crystal, which are interpolated and not relaxed. It is the charge that this route carries, and one that moves other atoms, or turns whole molecules, can give another size or the opposite sign.", "The reference was relaxed with its symmetry held, and is given with its own axes, origin and order of sites.", "The ideal field comes from the path's steepest slope of the energy against the polarisation, with the whole crystal turning over at once. Real crystals switch at far lower fields, by moving the walls between domains, if they don't break down first.", "References were sought only in the crystal's primitive cell. An antipolar order that needs a larger cell wasn't tried, and could lie far lower, even below the crystal.", "The remaining notes are on the crystal's structure and ground state.", "The gap of an oxide of Zn, Cd, In or tetravalent Sn in r²SCAN is often half the real one."], "caution": "Some of these results are doubtful; see the notes after them.", "values": {"spontaneous_polarisation_μC_per_cm2": 56.3, "switching_barrier_upper_bound_meV_per_atom": 84.3, "polar_well_depth_upper_bound_meV_per_atom": -38.7, "ideal_switching_field_upper_bound_MV_per_cm": 62.7, "its_components_along_the_axes_μC_per_cm2": {"c": -56.3}, "quanta_between_branches_μC_per_cm2": {"c": 194}, "shifts_along_the_polarisation_Å": {"Mg": 0.3, "Zn": 0.44, "O1": -0.1, "O2": 0.1}, "reference_band_gap_eV": 3.38, "reference_energy_above_the_crystal_meV_per_atom": -38.7, "reference_structure": {"space_group": "R-3m", "cell": {"a": 3.001, "c": 14.625}, "sites": [["Mg", "3a", 0, 0, 0], ["Zn", "3b", 0, 0, 0.5], ["O", "6c", 0, 0, 0.2523]]}}, "structure": {"cell": {"a": 3.092, "c": 5.162}, "sites": [["Mg", "1a", 0, 0, 0], ["Zn", "1b", "1/3", "2/3", 0.4734], ["O", "1b", "1/3", "2/3", 0.834], ["O", "1c", "2/3", "1/3", 0.2823]], "relaxed_in": "r²SCAN", "starting_structure": "a calculated one from the Alexandria database"}, "ground_state": {"method": "r²SCAN", "program": "dft", "energy_above_hull_meV_per_atom": 89, "magnetic_order": "none"}, "notes_on_the_results": {"notes": ["Those differ slightly, which adds to the error of any difference between the runs, and can by itself fail a check.", "The shifts of the crystal's sites run from the reference to the crystal, and are measured from the mean of the O atoms. The largest shift in any direction is 0.99 Å, of Zn.", "Barrier to reversal: at most 84.3 meV per atom, which is the rise out of the reference, since that lies lower. The crystal needs only 45.6 meV per atom, or less, to fall into it, over a hump at 33% of the way. The points between the two are interpolated and not relaxed, and another route could be easier.", "The path has a gap at every point that was calculated.", "Another reference, in space group P-6m2, lies 226 meV per atom above the crystal. Its unrelaxed path's barrier is 226 meV per atom. By that route the polarisation would be 137 μC/cm² along +c, since other atoms end in other places, and so more or less charge is carried across the crystal.", "The search went on to far references, which take a large shear, or a shift of over 1.2 Å for some atom or 0.56 Å as a root mean square, but any that DFT was given couldn't be relaxed, or changed too far as it relaxed.", "The reference lies below the crystal, so the crystal is at best metastable.", "The remaining notes are on the crystal's structure and ground state.", "Another structure of this formula, one from the Materials Project in space group R-3m, lies 39 meV per atom below the crystal."]}, "run_times": {"this_property": ["r²SCAN relaxation, 9 runs (4 atoms): from 9 s (256 k-points, 4 steps) to 24 s (882 k-points, 4 steps) on 4 vCPUs (Intel Xeon), summing to 2.2 min.", "r²SCAN single point with band energies, 4 runs (4 atoms): from 6 s (245 k-points, bands at 3 k-points) to 13 s (256 k-points, bands at 393 k-points) on 4 vCPUs (Intel Xeon), summing to 37 s.", "r²SCAN single point with Berry-phase polarisation (4 atoms, 847 k-points): 14 s on 4 vCPUs (Intel Xeon).", "r²SCAN single point with Berry-phase polarisation, 10 runs (4 atoms, 847 k-points): 7 to 16 s each on 4 vCPUs (Intel Xeon), summing to 1.9 min.", "Together these used 20 vCPU-minutes."]}}